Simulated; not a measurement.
{"formula": "RbSn3As3", "space_group": "Pnma", "property": "band gap", "method": {"name": "HSE06, without phonons or spin–orbit coupling, but for the values that name the coupling", "program": "dft", "known_error": "In our tests on 27 semiconductors to which it gave under 1 eV, HSE06 missed the measured gap by 0.2 eV on average."}, "notes": ["HSE06's band edges were sought on its k-mesh, at points where the ground state's bands lie at or near their edges, and where its own levels pointed to a narrower gap. So a place that symmetry doesn't fix is usually taken from those bands, and is only rough.", "The change that spin–orbit coupling makes to the gap is from HSE06 made self-consistent with it.", "Coordinates of k are in the reciprocal axes of the conventional cell."], "structure": {"cell": {"a": 10.403, "b": 4.109, "c": 19.617}, "sites": [["Rb", "4c", 0.2132, 0.25, 0.0407], ["Sn", "4c", 0.0197, 0.25, 0.6237], ["Sn", "4c", 0.3214, 0.25, 0.3485], ["Sn", "4c", 0.397, 0.25, 0.7411], ["As", "4c", 0.0254, 0.25, 0.877], ["As", "4c", 0.1222, 0.25, 0.4283], ["As", "4c", 0.2641, 0.25, 0.2184]], "relaxed_in": "r²SCAN+rVV10", "starting_structure": "a calculated one from the Materials Project"}, "values": {"band_gap_eV": 0.99, "gap_type": "indirect", "valence_top_at": "near k = (0, 0.09, 0)", "conduction_bottom_at": "near k = (0.38, 0, 0.01)", "least_direct_gap_eV": 1.18, "least_direct_gap_at": "near k = (0.38, 0, 0.01)", "band_gap_with_spin_orbit_eV": 0.98, "least_direct_gap_with_spin_orbit_eV": 1.17}, "ground_state": {"method": "r²SCAN+rVV10", "program": "dft", "energy_above_hull_meV_per_atom": 0, "band_gap_eV": 0.76, "band_gap_with_spin_orbit_eV": 0.75, "magnetic_order": "none"}, "notes_on_the_results": {"notes": ["At their nearest, the two edges' k-points lie 0.27 Å⁻¹ apart."]}, "run_times": {"this_property": ["HSE06 single point with band energies, 2 runs (28 atoms): 43 s (6 k-points, bands at 2 k-points) and 73 s (10 k-points, bands at 9 k-points) on 32 vCPUs.", "HSE06+SOC single point with band energies (28 atoms, 6 k-points, bands at 2 k-points): 3.0 min on 32 vCPUs (AMD EPYC).", "Together these used 2.6 vCPU-hours."]}}